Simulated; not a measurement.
{"formula": "Ba2SmInSe5", "space_group": "Cmc2_1", "property": "the band gap in LAK, TASK, mTASK or HLE17, semilocal stand-ins for a hybrid", "method": {"name": "a meta-GGA made for gaps, starting from the crystal as relaxed in r²SCAN+rVV10", "program": "VASP 6.6.1", "settings": {"functional": "HLE17"}, "run_in": "HLE17", "in_general": "Each meta-GGA is self-consistent on the ground state's structure and magnetic order, without spin–orbit coupling. Against measured gaps, our mean signed errors for s–p semiconductors and for insulators over 4.5 eV were: TASK +0.1 and −0.5 eV, mTASK +0.4 and +0.5, LAK −0.2 and −2.4, HLE17 −0.3 and −1.7, and r²SCAN −0.6 and −2.5. All were low for oxides with empty d shells, and TASK averaged −0.7 in oxides and fluorides. VASP gives the levels, and our own scripts find the band edges. Any check in GPAW calls Libxc through a wrapper of our own for LAK and HLE17, and makes some of its PAW files afresh.", "caveats": ["HLE17's authors scaled its exchange and correlation empirically, partly to match semiconductors' measured band gaps, and this crystal may have been among those used.", "Our PAW files hold the 4f electrons of Sm in the core, as those of a trivalent ion, so its 4f moments and levels are left out unless a method treats that shell by name."]}, "values": {"band_gap_in_HLE17_in_eV": 1.53, "excess_of_the_least_direct_gap_over_the_band_gap_in_HLE17_in_eV": 0}, "structure": {"cell": {"a": 4.302, "b": 18.905, "c": 13.325}, "sites": [["Ba", "4a", 0, 0.1164, 0], ["Ba", "4a", 0, 0.1312, 0.3675], ["Sm", "4a", 0, 0.211, 0.6646], ["In", "4a", 0, 0.4486, 0.2449], ["Se", "4a", 0, 0.0481, 0.6322], ["Se", "4a", 0, 0.2909, 0.021], ["Se", "4a", 0, 0.3143, 0.3158], ["Se", "4a", 0, 0.3588, 0.6813], ["Se", "4a", 0, 0.4948, 0.9166]], "relaxed_in": "r²SCAN+rVV10", "starting_structure": "a measured one from the Crystallography Open Database"}, "notes_on_the_results": {"notes": ["Band gap in HLE17, by VASP, on the structure that r²SCAN+rVV10 gave: 1.53 eV, direct, at Γ.", "Band gap in r²SCAN+rVV10 itself, by our DFT code in the ground state: 1.51 eV, direct, at Γ."]}, "run_times": {"this_calculation": ["VASP, HLE17 ground state and band-edge search (18 atoms, 20 k-points): 16 min on 16 vCPUs (AMD EPYC)."]}}